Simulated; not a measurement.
{"formula": "PoCl", "space_group": "C2/m", "property": "refractive index and optical absorption", "method": {"name": "r²SCAN with spin–orbit coupling, by independent particles, with the shift that would give HSE06's gap without the coupling, and without excitons, local fields or phonons", "program": "dft", "known_error": "In our tests it missed 15 measured gaps of compounds of Tl, Pb or Bi by 0.4 eV on average, mostly too low, and eight refractive indices were 4% too high."}, "notes": ["Each transition is smeared by 0.1 eV, which limits how well an onset is placed.", "Local fields would lower the index and the absorption most for light polarised perpendicular to its chains.", "The remaining notes are on the crystal's structure and ground state.", "Nearly all the compounds of Po from which the hull is built are copies of like elements' compounds, so a missing competing phase is likelier than usual.", "The ground state's two gaps alone don't show whether spin–orbit coupling has inverted the bands.", "Without spin–orbit coupling, the gap in r²SCAN+rVV10 of a compound of Pb, Bi or Po can be far wider than the real one, as it is in PbTe and Bi₂Te₃."], "caution": "Some of these results are doubtful; see the notes after them.", "structure": {"cell": {"a": 13.65, "b": 4.249, "c": 10.244, "beta": 124.6}, "sites": [["Po", "4i", 0.0702, 0, 0.345], ["Po", "4i", 0.2994, 0, 0.7124], ["Cl", "4i", 0.1084, 0, 0.9453], ["Cl", "4i", 0.363, 0, 0.3198]], "relaxed_in": "r²SCAN+rVV10", "starting_structure": "a guess, made by putting other elements into another crystal's structure, with its cell estimated from like compounds, by learned potentials and a fit to DFT's volumes"}, "values": {"refractive_index_at_long_wavelengths": 3.46, "electronic_permittivity": 12.0, "refractive_index_at_589_nm": 3.73, "refractive_index_at_589_nm_by_polarisation": {"along b": 3.72, "along c": 3.25, "perpendicular to the bc plane": 4.45}, "birefringence_at_long_wavelengths": 1.211, "birefringence_at_589_nm": 1.201, "abbe_number": null, "onset_of_direct_absorption_at_1_per_μm_eV": 1.06, "onset_above_band_gap_eV": 0.13, "onset_of_direct_absorption_at_10_per_μm_eV": 1.37, "direct_absorption_at_589_nm_per_μm": 28, "efficiency_of_an_ideal_solar_cell_0.5_μm_thick_by_direct_absorption_percent": 27.3}, "ground_state": {"method": "r²SCAN+rVV10", "program": "dft", "energy_above_hull_meV_per_atom": 19, "magnetic_order": "none"}, "notes_on_the_results": {"notes": ["Every transition is moved up by 0.35 eV, which without the coupling would make the least direct gap 1.02 eV, as in HSE06. The coupling narrows r²SCAN's least direct gap by 0.10 eV, to 0.58 eV, which the shift makes 0.92 eV. The band gap is taken as 0.92 eV too, since the change in r²SCAN's would leave the one in HSE06 at 0.93 eV, above that direct gap.", "The absorption at 589 nm is rough: near that height above the edge, a sum on this k-mesh without the coupling is up to 40% off the converged absorption. The absorption that is given below without the coupling is the converged one.", "Some polarisation reaches 1 per μm at 0.98 eV, and at 1.31 eV all of them do, a spread of 0.33 eV. The first polarisation lies along b and the last nearly perpendicular to the ab plane, 90° apart.", "Up to 8 eV, the mean ε₂, smoothed by 0.1 eV, has peaks of 12 at 1.6 eV, 11 at 2.5 eV and 11 at 3.5 eV.", "Light of 589 nm lies above the direct gap, so the index there is the real part of a complex one, which we haven't tested and which can change fast with the wavelength. The mean index doesn't rise from 656 nm to 486, where it is 3.53 and 3.18, so it has no Abbe number.", "Sunlight (AM1.5G) offers 51.9 mA/cm² above the band gap of 0.92 eV, of which a film 500 nm thick on a mirror, with no reflection at its front, absorbs 46.8. With only the radiative loss of a perfect absorber with that gap, a film's efficiency would be 27.3%.", "Without the coupling, by the same functional and shift, absorption would reach 1 per μm at 1.72 eV, which is 0.71 eV above its band gap of 1.01 eV; the spread between polarisations would be 0.13 eV; at 589 nm the absorption would be 5.8 per μm and the index 4.20; a film's efficiency would be 17.9%.", "HSE06's own gap with the coupling is 0.79 eV, where this spectrum takes 0.92."]}, "run_times": {"this_property": ["r²SCAN single point, 2 runs (8 atoms): 8 s (48 k-points) and 80 s (180 k-points) on 4 vCPUs.", "r²SCAN single point with band energies (8 atoms, 108 k-points, bands at 159 k-points): 14 s on 16 vCPUs (AMD EPYC).", "r²SCAN single point with band energies, 3 runs (8 atoms, 108 k-points): from 15 s (bands at 10 k-points) to 25 s (bands at 66 k-points) on 4 vCPUs (AMD EPYC), summing to 61 s.", "HSE06 single point with band energies (8 atoms, 81 k-points, bands at 7 k-points): 40 s on 16 vCPUs (AMD EPYC).", "r²SCAN+SOC single point with band energies (8 atoms, 81 k-points, with a search for the band edges over many further k-points): 4.5 min on 16 vCPUs (AMD EPYC).", "r²SCAN+SOC ground state and band symmetries (8 atoms, 6×6×6 k-mesh): 89 s on 16 vCPUs (AMD EPYC).", "r²SCAN+SOC single point with independent-particle optics (8 atoms, 180 k-points, 1,440-point k-mesh for the optics, 88 empty bands): 33 min on 16 vCPUs (AMD EPYC).", "r²SCAN single point with independent-particle optics (8 atoms, 180 k-points, 1,440-point k-mesh for the optics, 44 empty bands): 1.8 min on 16 vCPUs (AMD EPYC).", "r²SCAN single point with independent-particle optics (8 atoms, 144 k-points, 44 empty bands, k·p interpolation between the k-points): 8.2 min on 4 vCPUs (AMD EPYC).", "Together these used 12 vCPU-hours."]}}